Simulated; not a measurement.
{"formula": "La3Zn4Ga2", "space_group": "C2/m", "property": "magnetic moments under pressure", "method": {"name": "r²SCAN, from cells of slightly less and more volume with the shape and atoms relaxed, at 0 K", "program": "dft", "known_error": "In our tests of r²SCAN on three strongly magnetic metals, the net moment's fall with pressure was within 12% of the measured one in two of them, but three times too small in YFe₂, and in 29 crystals whose d ln m/d ln V was 1 or more, another meta-GGA found no magnetic order in half, and typically differed by a factor of two in the rest."}, "caution": "The crystal's structure or ground state is in some doubt; see the notes after the results.", "values": {"log_moment_slope_with_log_volume": null, "hydrostatic_bulk_modulus_GPa": null}, "structure": {"cell": {"a": 11.102, "b": 4.519, "c": 8.802, "beta": 108.32}, "sites": [["La", "2a", 0, 0, 0], ["La", "4i", 0.3314, 0, 0.3329], ["Zn", "4i", 0.0574, 0, 0.3925], ["Zn", "4i", 0.2841, 0, 0.9519], ["Ga", "4i", 0.3934, 0, 0.7261]], "relaxed_in": "r²SCAN", "starting_structure": "a calculated one from the Alexandria database"}, "ground_state": {"method": "r²SCAN", "program": "dft", "energy_above_hull_meV_per_atom": 28, "magnetic_order": "ferromagnetic"}, "notes_on_the_results": {"notes": ["Under pressure the structure rearranges, with atoms moving by up to 0.19 Å, so the numbers that follow may be far off, and don't count as results. With 2% less and more volume (steps of 0.02 in ln V), and the shape and atoms relaxed, in the same magnetic order, the pressure changes by +1.02 and −1.16 GPa, which is a bulk modulus of 54.5 GPa. Each 1% of volume changes a by 0.44%, b by 0.04% and c by 0.35%, and the angles too. The integral of the spin density's size, which is 0.15 μB per atom, changes by +8.51% when squeezed and by +1.69% when stretched. Those make no single slope, as where the spin state changes. The squeezed side alone gives a d ln m/d ln V of −4.25 and the stretched side 0.84, and neither counts as a result.", "The remaining notes are on the crystal's structure and ground state.", "DFT often gives a metal weak moments that the real one lacks, so this one's may not be real."]}, "run_times": {"this_property": ["r²SCAN relaxation in a fixed cell, 9 runs (9 atoms, 480 k-points, spin-polarised): from 60 s (2 steps) to 9.1 min (8 steps) on 16 vCPUs (Intel Xeon), summing to 27 min."]}}